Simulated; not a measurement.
{"material": "CuZn(110) on BaO-ended BaTiO₃(001) (cubic perovskite structure)", "family": "metal films on oxides and halides", "design": {"metal": "CuZn(110)", "substrate": "BaTiO3(001):BaO"}, "interface": "CuZn(110) on BaO-ended BaTiO₃(001) (cubic perovskite structure)", "metal_structure": "caesium chloride", "model": "A clean film on a clean face, at 0 K. It is strained to a common cell with at least six of its atoms to a layer, and never to a smaller one or a multiple of that, even where the two lattices match, so it usually meets the face at many different sites. The work of adhesion is the work to part them, or twice the metal's surface energy if that is less. The contact angle follows from it by the Young–Dupré equation.", "method": "r²SCAN+rVV10 with PAW at 450 eV, in the DFT code. The learned potential PET-MAD searched for the face's reconstruction and the film's placing, and DFT relaxed the lowest that it found, with the ceramic's lower half held and the film's outer layers rigid. There is no dipole correction. Each material's crystal and surface energy, and an insulator's band edges, were calculated once beforehand, and aren't among this design's timed runs.", "check_against_measurements": {"summary": "The work of adhesion was compared with published wetting, mostly read at second hand (Harding 1970, Ogino 1973, Li 1992, Gladkikh 2015, and others). Nearly all is of liquid drops, whose works were divided by 0.78, the median ratio of the liquids' measured tensions to the calculated surface energies. On 46 pairs, changes were 0.73 J/m² off, against 0.84 for predicting none, but changes of substrate alone were no better than predicting none, and Fe, Co and Ni on silica came out about 1 J/m² too low. So the least change is supported only for a change of metal. A single contact angle, fitted to all pairs, does better, at 0.60. Pairs that reacted in the laboratory were left out, though some are allowed here, such as Ti on MgO. The angle was not scored, and the height and the barrier are unchecked. Three pairs that were found later, on Y₂O₃ and BaTiO₃, were missed by 0.4 to 0.6 J/m², and leave those figures nearly as they are. Only 16 of the listed crystals were compared, so the rest are unchecked, as are films of Sb, Bi and compounds.", "properties": {"work of adhesion": {"bar": "missed, with an error in a change of 0.73 J/m² where at most 0.45 was allowed, and 73% of signs right where 80% were needed", "least_change_taken_as_resolved": "0.8 J/m²"}}, "failed": {"a work of adhesion's change between two substrates": "an error in a change of 0.68 J/m², against a bar of 0.45 and 0.60 for predicting no change"}}, "warnings": ["There is no Hubbard U, and no spin unless the metal is a magnet, so electrons that pass to the oxide's cations are poorly described.", "The film is perfectly ordered, and none of its elements is let gather at a face. Its contact angle is only formal."], "caution": "Some of these results are doubtful; see the notes after them.", "work_of_adhesion_J_per_m2": 0.66, "work_to_part_J_per_m2": 0.66, "work_to_part_before_sides_relax_J_per_m2": 1.07, "work_to_part_by_PET_MAD_J_per_m2": 0.43, "given_back_as_sides_relax_J_per_m2": {"film": 0.21, "ceramic": 0.2}, "contact_angle_degrees": 126, "metal_surface_energy_J_per_m2": 1.61, "ceramic_surface_energy_mean_of_both_faces_J_per_m2": 1.28, "first_layer_above_highest_ceramic_atom_angstrom": 2.88, "first_layer_to_nearest_ceramic_atom": {"Cu–Ba": {"least_angstrom": 3.68, "mean_angstrom": 3.68, "film_atoms": 4, "film_atoms_near_the_least": 4, "near_means_within_angstrom": 0.35}, "Cu–O": {"least_angstrom": 3.82, "mean_angstrom": 3.84, "film_atoms": 4, "film_atoms_near_the_least": 4, "near_means_within_angstrom": 0.35}, "Cu–Ti": {"least_angstrom": 5.52, "mean_angstrom": 5.52, "film_atoms": 4, "film_atoms_near_the_least": 4, "near_means_within_angstrom": 0.35}, "Zn–Ba": {"least_angstrom": 3.34, "mean_angstrom": 3.54, "film_atoms": 4, "film_atoms_near_the_least": 4, "near_means_within_angstrom": 0.35}, "Zn–O": {"least_angstrom": 1.97, "mean_angstrom": 3.33, "film_atoms": 4, "film_atoms_near_the_least": 1, "near_means_within_angstrom": 0.35}, "Zn–Ti": {"least_angstrom": 4.33, "mean_angstrom": 5.25, "film_atoms": 4, "film_atoms_near_the_least": 1, "near_means_within_angstrom": 0.35}}, "in_the_top_angstrom_of_a_cell_of_the_bare_face": "1 O and 1 Ba", "area_angstrom2": 47.6, "film_principal_strains": [0.0277, -0.0311], "angle_as_laid_between_film_shortest_in_plane_bond_and_face_shortest_repeat_degrees": 11.3, "k_mesh": [5, 3, 1], "electron_barrier_with_HSE06_edges_eV": 1.36, "ceramic_HSE06_gap_on_its_mesh_eV": 3.25, "barrier_range_over_the_middle_atoms_eV": 0.71, "barrier_definition": "The bulk's HSE06 conduction edge, lined up on the electrostatic potential at the slab's middle atoms, less the slab's r²SCAN+rVV10 Fermi level. The range is the span of those atoms' line-ups. That span is between single sites of a thin, relaxed slab, and isn't the mean's error. In 173 test designs the innermost atoms alone moved the mean by at most about 0.25 eV.", "bulk_HSE06_and_r2SCAN_edges_seconds_on_16_CPUs": 14, "crystals": ["CuZn is indexed in Pm-3m, with a = 2.906 Å, as DFT relaxed it. It started from the Crystallography Open Database's entry 9008814, which PET-MAD relaxed first."], "structure_relaxed_by_PET_MAD": {"cell_angstrom": [[3.982, 3.982, 0.0], [-7.965, 3.982, 0.0], [0.0, 0.0, 30.557]], "elements": ["Ba", "Ba", "Ba", "O", "O", "O", "Ti", "Ti", "Ti", "O", "O", "O", "O", "O", "O", "Ba", "Ba", "Ba", "O", "O", "O", "Ti", "Ti", "Ti", "O", "O", "O", "O", "O", "O", "Ba", "Ba", "Ba", "O", "O", "O", "Ti", "Ti", "Ti", "O", "O", "O", "O", "O", "O", "Zn", "Zn", "Zn", "Zn", "Cu", "Cu", "Cu", "Cu", "Zn", "Zn", "Zn", "Zn", "Cu", "Cu", "Cu", "Cu", "Zn", "Zn", "Zn", "Zn", "Cu", "Cu", "Cu", "Cu", "Zn", "Zn", "Zn", "Zn", "Cu", "Cu", "Cu", "Cu"], "positions_angstrom": [[-3.986, 3.962, 15.5], [-3.982, 7.949, 15.487], [-0.009, 3.966, 15.502], [-2.008, 2.027, 15.406], [-1.972, 5.97, 15.404], [1.987, 1.996, 15.685], [-2.009, 1.951, 13.594], [-1.989, 5.917, 13.59], [-5.979, 5.933, 13.514], [-3.982, 2.0, 13.495], [-4.006, 5.988, 13.562], [0.027, 2.004, 13.562], [-1.994, 4.006, 13.495], [-5.974, 4.034, 13.563], [1.994, 3.989, 13.563], [-3.971, 3.962, 11.495], [-0.002, -0.008, 11.503], [-0.012, 3.985, 11.496], [-1.976, 1.982, 11.449], [-2.007, 5.995, 11.45], [1.99, 1.995, 11.54], [-1.991, 1.991, 9.522], [-1.991, 5.974, 9.522], [1.991, 1.991, 9.522], [-3.982, 1.991, 9.522], [-3.982, 5.974, 9.522], [-0.0, 1.991, 9.522], [-1.991, 3.982, 9.522], [-5.974, 3.982, 9.522], [1.991, 3.982, 9.522], [-3.973, 3.991, 7.445], [-7.955, 3.991, 7.445], [0.009, 3.991, 7.445], [-2.004, 1.978, 7.501], [-2.004, 5.961, 7.501], [-5.986, 5.961, 7.501], [-1.915, 2.065, 5.63], [-1.915, 6.048, 5.63], [-5.898, 6.048, 5.63], [-0.102, 5.91, 5.5], [-4.084, 5.91, 5.5], [-0.102, 1.928, 5.5], [-2.054, 3.88, 5.5], [-6.037, 3.88, 5.5], [1.928, 3.88, 5.5], [-4.013, 7.946, 18.838], [-6.955, 10.892, 18.785], [-2.005, 9.955, 17.71], [-9.03, 8.99, 18.782], [-3.644, 5.441, 18.81], [-6.52, 8.32, 18.81], [-1.506, 7.596, 18.806], [-4.373, 10.457, 18.806], [-2.483, 6.426, 20.849], [-5.439, 9.381, 20.852], [-0.47, 8.389, 20.939], [-7.454, 7.408, 20.94], [-5.0, 6.863, 20.876], [-7.942, 9.888, 20.926], [-2.926, 8.939, 20.873], [-5.952, 11.883, 20.924], [-3.92, 7.858, 23.002], [-6.907, 10.844, 23.002], [-1.929, 9.849, 23.002], [-8.898, 8.853, 23.002], [-3.423, 5.369, 23.002], [-6.41, 8.356, 23.002], [-1.432, 7.36, 23.002], [-4.418, 10.347, 23.002], [-2.427, 6.364, 25.057], [-5.414, 9.351, 25.057], [-0.436, 8.356, 25.057], [-7.405, 7.36, 25.057], [-4.916, 6.862, 25.057], [-7.903, 9.849, 25.057], [-2.925, 8.853, 25.057], [-5.912, 11.84, 25.057]]}, "structure_relaxed_by_DFT": {"cell_angstrom": [[3.982, 3.982, 0.0], [-7.965, 3.982, 0.0], [0.0, 0.0, 30.557]], "elements": ["Ba", "Ba", "Ba", "O", "O", "O", "Ti", "Ti", "Ti", "O", "O", "O", "O", "O", "O", "Ba", "Ba", "Ba", "O", "O", "O", "Ti", "Ti", "Ti", "O", "O", "O", "O", "O", "O", "Ba", "Ba", "Ba", "O", "O", "O", "Ti", "Ti", "Ti", "O", "O", "O", "O", "O", "O", "Zn", "Zn", "Zn", "Zn", "Cu", "Cu", "Cu", "Cu", "Zn", "Zn", "Zn", "Zn", "Cu", "Cu", "Cu", "Cu", "Zn", "Zn", "Zn", "Zn", "Cu", "Cu", "Cu", "Cu", "Zn", "Zn", "Zn", "Zn", "Cu", "Cu", "Cu", "Cu"], "positions_angstrom": [[-4.0, 3.978, 15.486], [-3.987, 7.957, 15.469], [-0.004, 3.964, 15.488], [-2.001, 2.017, 15.398], [-1.97, 5.969, 15.398], [1.989, 1.993, 15.81], [-2.028, 1.969, 13.583], [-2.005, 5.93, 13.581], [-5.992, 5.95, 13.443], [-3.972, 1.997, 13.49], [-4.003, 5.987, 13.562], [0.048, 2.003, 13.563], [-1.99, 3.998, 13.49], [-5.967, 4.037, 13.562], [2.0, 3.97, 13.562], [-3.966, 3.958, 11.485], [-0.004, -0.004, 11.49], [-0.024, 3.997, 11.486], [-1.97, 1.976, 11.455], [-2.008, 5.996, 11.456], [1.992, 1.993, 11.542], [-1.991, 1.991, 9.522], [-1.991, 5.974, 9.522], [1.991, 1.991, 9.522], [-3.982, 1.991, 9.522], [-3.982, 5.974, 9.522], [0.0, 1.991, 9.522], [-1.991, 3.982, 9.522], [-5.974, 3.982, 9.522], [1.991, 3.982, 9.522], [-3.973, 3.991, 7.445], [-7.955, 3.991, 7.445], [0.009, 3.991, 7.445], [-2.004, 1.978, 7.501], [-2.004, 5.961, 7.501], [-5.986, 5.961, 7.501], [-1.915, 2.065, 5.63], [-1.915, 6.048, 5.63], [-5.898, 6.048, 5.63], [-0.102, 5.91, 5.5], [-4.084, 5.91, 5.5], [-0.102, 1.928, 5.5], [-2.054, 3.88, 5.5], [-6.037, 3.88, 5.5], [1.928, 3.88, 5.5], [-4.009, 7.95, 18.81], [-6.959, 10.91, 18.778], [-2.004, 9.954, 17.776], [-9.019, 8.975, 18.775], [-3.619, 5.444, 18.84], [-6.52, 8.345, 18.842], [-1.5, 7.567, 18.839], [-4.392, 10.46, 18.838], [-2.504, 6.447, 20.851], [-5.45, 9.395, 20.852], [-0.478, 8.404, 20.928], [-7.477, 7.436, 20.929], [-5.028, 6.876, 20.821], [-7.961, 9.911, 20.885], [-2.934, 8.97, 20.821], [-5.97, 11.906, 20.892], [-3.905, 7.847, 22.952], [-6.892, 10.834, 22.952], [-1.914, 9.839, 22.952], [-8.883, 8.843, 22.952], [-3.408, 5.358, 22.952], [-6.394, 8.345, 22.952], [-1.416, 7.35, 22.952], [-4.403, 10.336, 22.952], [-2.412, 6.354, 25.007], [-5.399, 9.341, 25.007], [-0.421, 8.345, 25.007], [-7.39, 7.35, 25.007], [-4.901, 6.852, 25.007], [-7.888, 9.839, 25.007], [-2.91, 8.843, 25.007], [-5.897, 11.83, 25.007]]}, "notes_on_the_results": {"warnings": ["The first layer has been pulled out of shape. For 1 of its 4 Zn, the nearest atom of the film's other layers is 3.32 Å away, against 2.49 Å as it was laid. Parting the film just behind that layer wasn't calculated.", "The ceramic's top, from which the height is taken, is at its highest O, and 0.38 Å above the bare face's. Of the atoms in its outer 1 Å, 1 of 3 O has risen by 0.38 Å. The rest have kept their heights within 0.1 Å."]}, "run_times": ["search of a film's placings with PET-MAD (77 atoms): 68 s on 16 vCPUs (AMD EPYC).", "r²SCAN+rVV10 relaxation of a slab, 5 runs (32 to 77 atoms): 53 to 376 s each on 16 vCPUs (AMD EPYC, Intel Xeon).", "r²SCAN+rVV10 levels of a slab (77 atoms): 63 s on 16 vCPUs (AMD EPYC)."]}